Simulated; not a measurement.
{"formula": "Ta2NbB4", "space_group": "Immm", "property": "electric field gradients and quadrupole couplings", "method": {"name": "r²SCAN", "program": "dft", "known_error": "In our tests on 74 crystals, 83 quadrupole couplings of various elements lay typically 10% from the measured ones, and within 25% four times in five, though small ones can be far off."}, "notes": ["The gradients are for atoms at rest. Vzz is the tensor's principal value of largest size. A coupling is the size of eQVzz/h, for the isotope's tabulated quadrupole moment Q (Stone, IAEA, INDC(NDS)-0833, 2021). A site's number counts its element's sites in the structure's order.", "Spin–orbit coupling is left out, which can move the gradients at and beside Ta. In our tests it moved some heavy elements' by next to nothing, and Bi's in Bi₂Se₃ by over half."], "caution": "Some of these results are doubtful; see the notes after them.", "values": {"sites": {"Ta": {"Vzz_1e21_V_per_m2": 4.14, "asymmetry": 0.68, "isotope": "181Ta", "quadrupole_coupling_size_MHz": 317, "highest_NQR_line_MHz": 64.7}, "Nb": {"Vzz_1e21_V_per_m2": 4.82, "asymmetry": 0.82, "isotope": "93Nb", "quadrupole_coupling_size_MHz": 37.3, "highest_NQR_line_MHz": 5.87}, "B1": {"Vzz_1e21_V_per_m2": -0.27, "asymmetry": 0.43, "Vzz_axis": "along b", "isotope": "11B", "quadrupole_coupling_size_MHz": 0.269, "highest_NQR_line_MHz": 0.138}, "B2": {"Vzz_1e21_V_per_m2": 0.33, "asymmetry": 0.1, "Vzz_axis": "along a", "isotope": "11B", "quadrupole_coupling_size_MHz": 0.325, "highest_NQR_line_MHz": 0.163}}}, "structure": {"cell": {"a": 3.137, "b": 3.295, "c": 14.027}, "sites": [["Ta", "4i", 0, 0, 0.1852], ["Nb", "2b", 0, 0.5, 0.5], ["B", "4i", 0, 0, 0.3662], ["B", "4j", 0.5, 0, 0.4356]], "relaxed_in": "r²SCAN", "starting_structure": "a calculated one, made by putting other elements into a structure from the Materials Project or the Crystallography Open Database and relaxing it with the learned potential PET-OMat"}, "ground_state": {"method": "r²SCAN", "program": "dft", "energy_above_hull_meV_per_atom": 0, "magnetic_order": "none"}, "notes_on_the_results": {"notes": ["By Löwdin's projections, B1's p orbital along the axis of Vzz holds 0.93 electrons, and the two across it 0.86 each on average; B2's p orbital along the axis of Vzz holds 0.82 electrons, and the two across it 0.89 each on average. These counts move charge from anions to cations, so they compare only between sites with like neighbours, and to about 0.03 electron. In our tests an imbalance of under 0.2 electron followed the gradient poorly.", "At Ta and Nb, a coarser mesh of k-points may change the gradient by up to a quarter, or by 0.04 × 10²¹ V/m² where it is small.", "Where the asymmetry is near 1, Vzz's sign and axis say little."]}, "run_times": {"this_property": ["r²SCAN single point with electric field gradients, 2 runs (7 atoms): 7 s (2,700 k-points) and 14 s (5,400 k-points) on 16 vCPUs (AMD EPYC).", "r²SCAN single point (7 atoms, 1,296 k-points): 17 s on 4 vCPUs (AMD EPYC).", "Together these used 6.7 vCPU-minutes."]}}